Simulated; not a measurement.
{"formula": "K3SiTe3", "space_group": "C2/m", "property": "lattice thermal conductivity", "of": {"temperature_K": 300}, "method": {"name": "the phonons' Boltzmann equation by relaxation times, with three-phonon and isotope scattering, and wave-like tunnelling between branches, on forces from r²SCAN+rVV10", "program": "The DFT code and phono3py 4.13, with our own scripts for the force constants", "known_error": "In our tests near 300 K, some in PBEsol, crystals that were too anharmonic for this method or had imaginary modes came out at 0.3 to 4 times the measured value."}, "notes": ["An element's sites are numbered in the order in which the structure lists them.", "Wavevectors q are in the reciprocal axes of the conventional cell. After ≡ comes the shortest equivalent one.", "The values leave out spin–orbit coupling.", "The remaining notes are on the crystal's structure and ground state.", "The gap in r²SCAN+rVV10 is typically 20 to 30% too narrow, by our tests."], "caution": "Some of these results are doubtful; see the notes after them.", "structure": {"cell": {"a": 9.602, "b": 13.567, "c": 8.82, "beta": 116.99}, "sites": [["K", "4e", 0.25, 0.25, 0], ["K", "4h", 0, 0.1579, 0.5], ["K", "4i", 0.2923, 0, 0.3249], ["Si", "4i", 0.3921, 0, 0.8605], ["Te", "4i", 0.1361, 0, 0.8783], ["Te", "8j", 0.0977, 0.3483, 0.2983]], "relaxed_in": "r²SCAN+rVV10", "starting_structure": "a measured one from the Crystallography Open Database"}, "values": {"conductivity_W_per_m_K": null}, "ground_state": {"method": "r²SCAN+rVV10", "program": "dft", "energy_above_hull_meV_per_atom": 0, "magnetic_order": "none"}, "notes_on_the_results": {"notes": ["The conductivity isn't settled, since the fitted force constants give imaginary phonons, among them one of 3i cm⁻¹ at q = (1, 0, 1/2) ≡ (0, 1, 1/2) (in the Brillouin zone of C2/m), with 61% of its kinetic energy on Te (57% on Te2) and 38% on K (20% on K3 and 18% on K1), which may be the fit's error or a real instability.", "With the imaginary modes simply left out, phono3py gives 0.45 W/(m K) at 300 K, as a mean over directions, with principal values from 0.36 to 0.58. That is by relaxation times and tunnelling, and without four-phonon scattering. It may be far off, and counts as no value. In our test in DFT, five real crystals with modes of up to 110i cm⁻¹ came out at 0.3 to 1.9 times their measured conductivities.", "In its harmonic spectrum, by frozen waves, a mode at Γ or on the zone's boundary is too soft, beside the calculation's noise, to be sure of its frequency or that it's real."]}, "run_times": {"this_property": ["Drawing of randomly displaced supercells: 2 s on 4 vCPUs (Intel Xeon).", "r²SCAN+rVV10 single point, 98 runs: from 15 s (56 atoms, 2 k-points) to 5.3 min (70 atoms, 4 k-points) on 4 vCPUs, summing to 95 min.", "r²SCAN+rVV10 single point, 2 runs (70 atoms, 12 k-points): 30 to 41 s each on 16 vCPUs (AMD EPYC).", "r²SCAN+rVV10 single point, 4 runs (70 atoms, 4 k-points): 3 s each on one H100 GPU, summing to 12 s.", "r²SCAN DFPT permittivity and Born charges with their ground state (14 atoms, 36 k-points, further k-points of its own for the field's response): 5 s on one H100 GPU.", "phono3py, harmonic phonons, after a fit of force constants to given forces (14 atoms, 630 q-points): 99 s on 16 vCPUs (AMD EPYC).", "phono3py, phonon Boltzmann transport by relaxation times with three-phonon scattering, after a fit of force constants to given forces (14 atoms, 630 q-points): 4.0 min on 16 vCPUs (Intel Xeon).", "Together these used 8.1 vCPU-hours and 17 s of an H100."]}}